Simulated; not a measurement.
{"material": "amorphous Ga₀.₉Si₀.₁O₁.₅₅ on monolayer MoTe₂", "family": "amorphous insulators on monolayer channels", "design": {"channel": "MoTe2", "host": "Ga", "guest": "Si", "share": 0.1, "nitrogen": 0}, "what": "one cell of amorphous Ga₀.₉Si₀.₁O₁.₅₅", "formula": "Ga44O76Si5", "method": "Quenched from the melt with the learned potential PET-MAD, which also gave the vibrations, and relaxed with its cell in r²SCAN (our DFT code). The gap with vibrations is from one snapshot, so its difference from the gap at rest is noisy. A gap is at Γ. It passes over one filled level for every 20 anions, and up to as many empty ones that are spread over fewer than ten atoms. The optical permittivity is from r²SCAN in VASP.", "check_against_measurements": {"summary": "This method failed its check, against 20 barriers for holes by photoemission on MoS₂ and WS₂ of one or more layers. A change of insulator was 1.31 eV off (root mean square), where 0.5 was allowed and predicting no change gives 1.28. The values were 1.0 eV off, and the worst, one each of TiO₂ and ZnO, 2.5 eV. Three changes of channel on silica were 0.95 eV off, against 0.57. Six conduction edges by internal photoemission were from 0.4 eV too low to 1.4 eV too high. These figures are from before hydrogen was tethered to the anions in the melt. The channel's gap, which the barrier for electrons subtracts, is unchecked, as are the density, the permittivity and the bonds.", "properties": {}}, "caveats": ["By our own rule, a cell is partly crystallised if its cations' strongest Bragg peak is over half a perfect crystal's. Glassy ones have 0.15 to 0.4 of it, and some lie between.", "The hybrid's gaps of these glasses can miss those of real films by about 2 eV either way. Silica's is 9.9 eV against a measured 8.9 (Afanas'ev and Stesmans, 2000)."], "quench_ps": 14.7, "partly_crystallised": false, "density_g_cm3": 4.527, "optical_permittivity_zz": 3.149, "gap_ev": {"r2scan": 2.743, "hse06": 3.905, "dielectric_dependent_pbe0": 5.328, "dielectric_dependent_pbe0_with_vibrations": 5.081}, "cations": {"Ga": {"anions_around": 4.386, "median_bond_angstrom": 1.882}, "Si": {"anions_around": 4.0, "median_bond_angstrom": 1.612}}, "largest_force_left_ev_angstrom": 0.032, "structure_from_learned_potential": {"lattice_angstrom": [[11.794, 0.0, 0.0], [0.0, 11.794, 0.0], [0.0, 0.0, 11.794]], "sites_fractional": [["Ga", 0.4184, 0.3752, 0.1257], ["O", 0.2016, 0.6596, 0.0951], ["O", 0.7738, 0.1097, 0.7775], ["O", 0.2826, 0.0332, 0.8129], ["Ga", 0.6226, 0.2551, 0.072], ["O", 0.2114, 0.699, 0.4222], ["O", 0.0941, 0.133, 0.535], ["Ga", 0.579, 0.3572, 0.7885], ["O", 0.7333, 0.5425, 0.2039], ["Si", 0.6492, 0.3045, 0.5285], ["Ga", 0.289, 0.0182, 0.9868], ["O", 0.0852, 0.3897, 0.4277], ["O", 0.3261, 0.462, 0.6774], ["Ga", 0.4134, 0.5843, 0.3959], ["O", 0.1275, 0.6106, 0.6155], ["Ga", 0.376, 0.9988, 0.6969], ["O", 0.6419, 0.2481, 0.9036], ["O", 0.318, 0.0285, 0.1561], ["O", 0.5756, 0.4041, 0.0829], ["O", 0.7765, 0.8247, 0.4354], ["O", 0.1788, 0.9128, 0.9787], ["Ga", 0.4969, 0.7444, 0.6824], ["O", 0.691, 0.3564, 0.6524], ["Si", 0.673, 0.8607, 0.5256], ["O", 0.5289, 0.5235, 0.312], ["Ga", 0.6718, 0.5812, 0.3374], ["O", 0.5305, 0.3571, 0.4878], ["O", 0.9781, 0.9566, 0.3938], ["Ga", 0.6763, 0.9609, 0.1275], ["O", 0.7216, 0.9527, 0.6103], ["Ga", 0.5543, 0.513, 0.9732], ["Ga", 0.0789, 0.7234, 0.5043], ["O", 0.6679, 0.8997, 0.9842], ["Ga", 0.2424, 0.1236, 0.487], ["Ga", 0.9372, 0.9465, 0.079], ["O", 0.7574, 0.3057, 0.1764], ["Ga", 0.0135, 0.2621, 0.4857], ["Ga", 0.4364, 0.285, 0.3899], ["O", 0.3798, 0.6817, 0.2699], ["O", 0.4708, 0.6126, 0.7525], ["Ga", 0.0358, 0.982, 0.5368], ["Ga", 0.8041, 0.2348, 0.3119], ["Ga", 0.8494, 0.3761, 0.6888], ["O", 0.1492, 0.8665, 0.5397], ["O", 0.9863, 0.797, 0.0706], ["Ga", 0.0015, 0.6294, 0.7137], ["O", 0.7469, 0.5745, 0.4669], ["Ga", 0.2724, 0.5493, 0.0182], ["O", 0.1871, 0.0622, 0.3477], ["Ga", 0.9321, 0.7708, 0.9211], ["O", 0.6007, 0.726, 0.2798], ["O", 0.8427, 0.4632, 0.0307], ["O", 0.2768, 0.3973, 0.0532], ["O", 0.3645, 0.8852, 0.3785], ["Si", 0.3779, 0.5238, 0.7926], ["O", 0.8409, 0.3203, 0.834], ["Ga", 0.6561, 0.0729, 0.6767], ["O", 0.2136, 0.2543, 0.7117], ["Ga", 0.0735, 0.1386, 0.2639], ["O", 0.9794, 0.647, 0.3939], ["O", 0.8181, 0.9281, 0.1857], ["O", 0.6135, 0.7529, 0.5791], ["Ga", 0.2184, 0.6744, 0.2617], ["O", 0.9155, 0.2839, 0.5949], ["Ga", 0.1841, 0.1567, 0.8219], ["O", 0.7455, 0.0829, 0.3441], ["Ga", 0.4687, 0.0784, 0.1461], ["Ga", 0.8372, 0.9511, 0.3449], ["O", 0.012, 0.0779, 0.1253], ["O", 0.2768, 0.5736, 0.8679], ["O", 0.4608, 0.2273, 0.0942], ["O", 0.6305, 0.162, 0.5473], ["O", 0.0286, 0.126, 0.8534], ["O", 0.453, 0.4336, 0.8697], ["O", 0.4911, 0.1502, 0.3301], ["O", 0.155, 0.5253, 0.2649], ["O", 0.583, 0.9275, 0.4395], ["O", 0.3911, 0.6659, 0.5331], ["O", 0.3043, 0.482, 0.4396], ["O", 0.5405, 0.9392, 0.2061], ["O", 0.8305, 0.1539, 0.986], ["Si", 0.7729, 0.2106, 0.8762], ["Ga", 0.5098, 0.6321, 0.18], ["O", 0.3095, 0.2667, 0.4874], ["Ga", 0.849, 0.6831, 0.4791], ["Ga", 0.9256, 0.0237, 0.793], ["Ga", 0.6606, 0.7486, 0.9329], ["O", 0.9576, 0.9606, 0.6638], ["O", 0.8925, 0.5167, 0.7489], ["O", 0.5865, 0.6568, 0.0332], ["Ga", 0.5449, 0.9477, 0.8891], ["Ga", 0.6018, 0.0818, 0.4087], ["O", 0.38, 0.8461, 0.6508], ["O", 0.5634, 0.8053, 0.8214], ["O", 0.4832, 0.2694, 0.7058], ["O", 0.4467, 0.003, 0.99], ["O", 0.7384, 0.3138, 0.4262], ["O", 0.7996, 0.6835, 0.9065], ["O", 0.6329, 0.1073, 0.1167], ["O", 0.9161, 0.4271, 0.2508], ["O", 0.9019, 0.929, 0.9197], ["Ga", 0.2649, 0.5604, 0.5671], ["Ga", 0.1787, 0.283, 0.0744], ["O", 0.3665, 0.3606, 0.2738], ["O", 0.5282, 0.0277, 0.7534], ["Ga", 0.3028, 0.8148, 0.5097], ["O", 0.941, 0.7216, 0.5979], ["Ga", 0.2185, 0.3906, 0.3307], ["O", 0.1738, 0.8274, 0.2261], ["Ga", 0.3446, 0.3005, 0.6492], ["Ga", 0.0148, 0.5052, 0.3347], ["Ga", 0.1454, 0.8011, 0.0702], ["Ga", 0.2615, 0.9464, 0.2732], ["O", 0.2231, 0.1653, 0.978], ["O", 0.354, 0.051, 0.5567], ["O", 0.9535, 0.1988, 0.3477], ["O", 0.0365, 0.6958, 0.8441], ["O", 0.0387, 0.3163, 0.0267], ["Ga", 0.9825, 0.1827, 0.9958], ["O", 0.4195, 0.5427, 0.084], ["Si", 0.8128, 0.4401, 0.1611], ["O", 0.6613, 0.4845, 0.857], ["Ga", 0.8124, 0.5159, 0.8912], ["Ga", 0.505, 0.8425, 0.3214], ["O", 0.1633, 0.2643, 0.2317]]}, "structure_after_r2scan": {"lattice_angstrom": [[12.072, -0.171, -0.084], [-0.171, 11.764, 0.036], [-0.084, 0.036, 11.429]], "sites_fractional": [["Ga", 0.419, 0.3753, 0.1181], ["O", 0.2191, 0.672, 0.1003], ["O", 0.7701, 0.1097, 0.7751], ["O", 0.2756, 0.0188, 0.8166], ["Ga", 0.6209, 0.2632, 0.0721], ["O", 0.232, 0.705, 0.4486], ["O", 0.0779, 0.1416, 0.5297], ["Ga", 0.5787, 0.3551, 0.7889], ["O", 0.7428, 0.5513, 0.1974], ["Si", 0.6436, 0.2995, 0.5232], ["Ga", 0.2879, 0.0167, 0.9912], ["O", 0.0902, 0.3965, 0.428], ["O", 0.3221, 0.457, 0.6775], ["Ga", 0.4354, 0.5659, 0.4076], ["O", 0.1327, 0.6065, 0.6234], ["Ga", 0.3747, 0.9901, 0.7051], ["O", 0.6456, 0.2481, 0.9032], ["O", 0.3205, 0.0383, 0.1584], ["O", 0.5728, 0.4115, 0.0803], ["O", 0.7839, 0.8286, 0.4413], ["O", 0.1688, 0.9204, 0.9965], ["Ga", 0.4934, 0.7281, 0.6734], ["O", 0.6873, 0.3529, 0.6494], ["Si", 0.6752, 0.8532, 0.5292], ["O", 0.5413, 0.522, 0.3083], ["Ga", 0.6808, 0.5909, 0.3318], ["O", 0.5285, 0.353, 0.4811], ["O", 0.9759, 0.9789, 0.3714], ["Ga", 0.6733, 0.9666, 0.128], ["O", 0.715, 0.9462, 0.6213], ["Ga", 0.5493, 0.5205, 0.9648], ["Ga", 0.0877, 0.7223, 0.512], ["O", 0.6646, 0.9052, 0.9812], ["Ga", 0.2277, 0.1333, 0.5122], ["Ga", 0.9353, 0.9452, 0.0788], ["O", 0.758, 0.3146, 0.1704], ["Ga", 0.0062, 0.2736, 0.4791], ["Ga", 0.4355, 0.2743, 0.3816], ["O", 0.3967, 0.6853, 0.2837], ["O", 0.458, 0.6167, 0.7804], ["Ga", 0.0278, 0.9874, 0.525], ["Ga", 0.7997, 0.2348, 0.3066], ["Ga", 0.8417, 0.3807, 0.6841], ["O", 0.1355, 0.8746, 0.5332], ["O", 0.9836, 0.7956, 0.0783], ["Ga", 0.0087, 0.6227, 0.7202], ["O", 0.7592, 0.5773, 0.4636], ["Ga", 0.2691, 0.5502, 0.0267], ["O", 0.1846, 0.0635, 0.3578], ["Ga", 0.9313, 0.768, 0.923], ["O", 0.6084, 0.7298, 0.2767], ["O", 0.8511, 0.4707, 0.0243], ["O", 0.2735, 0.3971, 0.0614], ["O", 0.3671, 0.8935, 0.3754], ["Si", 0.3696, 0.5151, 0.8], ["O", 0.84, 0.3211, 0.8324], ["Ga", 0.6503, 0.0688, 0.6765], ["O", 0.2296, 0.2171, 0.6871], ["Ga", 0.0636, 0.1285, 0.276], ["O", 0.9914, 0.6537, 0.3944], ["O", 0.8127, 0.9266, 0.1798], ["O", 0.619, 0.7405, 0.5796], ["Ga", 0.2379, 0.6811, 0.2759], ["O", 0.912, 0.2947, 0.5901], ["Ga", 0.1815, 0.1438, 0.8175], ["O", 0.7434, 0.0804, 0.3412], ["Ga", 0.4716, 0.0805, 0.1491], ["Ga", 0.8328, 0.9521, 0.3405], ["O", 0.0097, 0.0772, 0.1253], ["O", 0.2636, 0.5533, 0.8701], ["O", 0.4637, 0.2286, 0.0888], ["O", 0.6232, 0.1562, 0.5425], ["O", 0.0273, 0.1222, 0.8458], ["O", 0.4491, 0.4243, 0.8717], ["O", 0.4918, 0.1426, 0.3236], ["O", 0.1646, 0.5348, 0.2673], ["O", 0.5843, 0.9175, 0.4416], ["O", 0.4189, 0.6373, 0.5485], ["O", 0.3072, 0.4823, 0.4376], ["O", 0.5422, 0.9411, 0.2109], ["O", 0.8331, 0.1522, 0.9864], ["Si", 0.7729, 0.2108, 0.8763], ["Ga", 0.5147, 0.6325, 0.1785], ["O", 0.3183, 0.2586, 0.4862], ["Ga", 0.861, 0.6861, 0.4807], ["Ga", 0.9166, 0.0238, 0.7851], ["Ga", 0.6622, 0.7544, 0.9266], ["O", 0.9424, 0.965, 0.6487], ["O", 0.8864, 0.5217, 0.7442], ["O", 0.5888, 0.6606, 0.0298], ["Ga", 0.5389, 0.9416, 0.8895], ["Ga", 0.6013, 0.0706, 0.3997], ["O", 0.3813, 0.8377, 0.6511], ["O", 0.5652, 0.8063, 0.812], ["O", 0.484, 0.2667, 0.7039], ["O", 0.4425, 0.995, 0.9913], ["O", 0.7313, 0.3114, 0.4201], ["O", 0.7961, 0.6886, 0.9017], ["O", 0.6329, 0.1134, 0.1184], ["O", 0.9209, 0.4373, 0.2493], ["O", 0.9007, 0.9251, 0.9152], ["Ga", 0.2707, 0.5715, 0.5633], ["Ga", 0.1782, 0.2774, 0.0766], ["O", 0.3673, 0.3589, 0.2704], ["O", 0.5215, 0.0302, 0.7534], ["Ga", 0.2924, 0.8586, 0.5148], ["O", 0.9515, 0.721, 0.6046], ["Ga", 0.2212, 0.3914, 0.3272], ["O", 0.1776, 0.8267, 0.2429], ["Ga", 0.3517, 0.304, 0.645], ["Ga", 0.025, 0.5125, 0.3318], ["Ga", 0.1395, 0.8002, 0.0829], ["Ga", 0.2609, 0.9576, 0.2769], ["O", 0.2263, 0.1662, 0.9734], ["O", 0.3178, 0.0214, 0.5602], ["O", 0.9462, 0.2094, 0.34], ["O", 0.0363, 0.6901, 0.8568], ["O", 0.0456, 0.3151, 0.0179], ["Ga", 0.9824, 0.1821, 0.9925], ["O", 0.4184, 0.5472, 0.0817], ["Si", 0.8185, 0.4487, 0.1579], ["O", 0.6573, 0.4866, 0.8513], ["Ga", 0.8057, 0.5238, 0.8861], ["Ga", 0.4984, 0.8323, 0.3203], ["O", 0.1579, 0.2605, 0.2381]]}, "run_times": ["r²SCAN and HSE06 on the channel in our DFT code, 2 runs (3 to 12 atoms): 17 to 235 s each on 16 vCPUs (AMD EPYC, Intel Xeon).", "melt, quench and vibrations of the glass with PET-MAD, 6 runs (125 atoms): 2,671 to 3,158 s each on 4 vCPUs (AMD EPYC).", "r²SCAN relaxation of the glass in our DFT code, 6 runs (125 atoms): 157 to 601 s each on 16 vCPUs (AMD EPYC, Intel Xeon).", "levels of the glass in our DFT code, once with HSE06 and twice with dielectric-dependent PBE0, 6 runs (125 atoms): 372 to 672 s each on 16 vCPUs (AMD EPYC).", "melt and quench of the film with PET-MAD, 16 runs (183 atoms): 2,686 to 5,617 s each on 4 vCPUs (AMD EPYC).", "relaxation of the sheet on the film with PET-MAD and D3, 16 runs (219 atoms): 542 to 863 s each on 4 vCPUs (AMD EPYC).", "r²SCAN+rVV10 relaxation of the stack in our DFT code, 16 runs (219 atoms): 113 to 386 s each on 16 vCPUs (AMD EPYC, Intel Xeon)."]}